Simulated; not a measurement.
{"formula": "Ba3Ga2(HPO3)6", "space_group": "R-3", "property": "effective masses", "method": {"name": "r²SCAN without spin–orbit coupling or phonons, as the bare bands' conductivity masses, averaged over each edge's carriers at 300 K", "program": "The DFT code and BoltzTraP2 26.3.1", "known_error": "We have no test on bands as narrow as its holes', whose masses depend strongly on the functional, and whose real carriers often hop as small polarons, while in our tests the electrons' masses of 12 semiconductors were 8% off HSE06's."}, "notes": ["A carrier's mass is the harmonic mean over directions.", "The distance to the next band is the least at one k-point, among the states within 0.1 eV of the edge.", "A density-of-states mass gives the effective density of states at 300 K, and can lie under the conductivity mass where a band isn't parabolic.", "Coordinates of k are in the reciprocal axes of the conventional cell.", "The remaining notes are on the crystal's structure and ground state.", "The gap in r²SCAN is typically 20 to 30% too narrow, by our tests."], "values": {"electron_mass_mₑ": 0.85, "electron_masses_by_direction_mₑ": {"in the ab plane": 0.9, "along c": 0.76}, "electron_density_of_states_mass_mₑ": 0.8, "effective_density_of_conduction_states_at_300_K_per_cm3": 1.8e+19, "conduction_bottom_at": "Γ", "distance_to_the_next_conduction_band_eV": 0.59, "hole_mass_mₑ": 4.8, "hole_masses_by_direction_mₑ": {"in the ab plane": 4.8, "along c": 4.7}, "hole_density_of_states_mass_mₑ": 3.8, "effective_density_of_valence_states_at_300_K_per_cm3": 1.9e+20, "valence_top_at": "zone-boundary point k = (0, 1, 0.5)", "distance_to_the_next_valence_band_eV": 0.04}, "structure": {"cell": {"a": 15.739, "c": 12.699}, "sites": [["Ba", "18f", 0.0088, 0.2606, 0.9176], ["Ga", "3a", 0, 0, 0], ["Ga", "9e", 0.5, 0, 0], ["H", "18f", 0.027, 0.8806, 0.5655], ["H", "18f", 0.0345, 0.9311, 0.7565], ["P", "18f", 0.0202, 0.1512, 0.1795], ["P", "18f", 0.0515, 0.8067, 0.5533], ["O", "18f", 0.0236, 0.5241, 0.2828], ["O", "18f", 0.0369, 0.2896, 0.4046], ["O", "18f", 0.0467, 0.8109, 0.855], ["O", "18f", 0.0593, 0.1192, 0.0848], ["O", "18f", 0.0592, 0.7941, 0.4346], ["O", "18f", 0.1074, 0.8879, 0.2431]], "relaxed_in": "r²SCAN", "starting_structure": "a measured one from the Crystallography Open Database"}, "ground_state": {"method": "r²SCAN", "program": "dft", "energy_above_hull_meV_per_atom": 0, "magnetic_order": "none"}, "run_times": {"this_property": ["r²SCAN single point with band energies, 5 runs (70 atoms, 3×3×3 k-mesh): from 19 s (bands at 14 k-points) to 2.9 min (bands at 320 k-points) on 16 vCPUs (AMD EPYC), summing to 7.9 min.", "BoltzTraP2, band interpolation and Boltzmann transport (70 atoms, 15 bands, 184 irreducible k-points): 6 s on 4 vCPUs (AMD EPYC).", "Together these used 2.1 vCPU-hours."]}}